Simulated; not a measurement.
{"formula": "Y5In", "space_group": "P4/mmm", "property": "optical response and colour of a metal", "method": {"name": "r²SCAN", "program": "dft", "known_error": "In our tests on 21 metals, its reflectance near 633 nm missed the measured one by 4 percentage points in the median, but by 19 to 28 in copper, TiN and AuAl₂, and in an earlier test by 38 in VN."}, "notes": ["The spectrum is that of independent particles, without local fields or spin–orbit coupling. The free electrons' damping isn't calculated, but taken as 0.1 eV. The transitions between bands are smeared by 0.1 eV, and their lifetimes, which would smooth peaks and dips, are left out.", "A reflectance is a flat surface's at normal incidence, and the colour is that of its mirror reflection in daylight. They and ε are means over polarisations. The film is free-standing and has that mean ε, and the sunlight is AM1.5G. The sphere is far smaller than the wavelength, and a value for a range is a mean over photon energy. The dip is the lowest clear local minimum from 390 to 750 nm, and its place is only rough.", "These are the figures of the magnetic order that is given, and can change much with that order. The plasma energy and colour can be far off if the moments are false.", "The lowest plasmon is taken as the first energy at which ε₁ rises through zero with an ε₂ under 2, or under 5 if that zero is sharp. The strongest peak of energy loss can lie far higher. Over 8 eV ε₁ often grazes zero, so the plasmon can be many eV wide, and another zero could have counted. Its energy hasn't been tested against measurement.", "The remaining notes are on the crystal's structure and ground state.", "r²SCAN can give a metal moments that are too large, or that the real one lacks, and can choose the wrong order."], "caution": "The crystal's structure or ground state is in some doubt; see the notes after the results.", "values": {"unscreened_plasma_energy_of_free_electrons_eV": 2.94, "least_unscreened_plasma_energy_over_polarisations_eV": 1.07, "polarisation_of_plasmon_and_onset": "across c", "lowest_plasmon_eV": 12.32, "interband_onset_eV": null, "reflectance_percent": {"450 nm": 50, "550 nm": 46, "633 nm": 49, "650 nm": 50}, "permittivity_at_633_nm": {"ε1": 0.2, "ε2": 14}, "dip_in_reflectance": {"wavelength_nm": 520, "reflectance_percent": 45}, "interband_ε2": {"0.5 eV": 32, "0.75 eV": 26, "1 eV": 28, "1.25 eV": 26, "1.5 eV": 23, "2 eV": 14, "3 eV": 12, "5 eV": 4.4}, "colour_CIELAB": {"L*": 74, "a*": 4, "b*": -3, "C*": 5}, "sunlight_absorbed_by_an_opaque_piece_percent": 46, "daylight_through_a_10_nm_film_percent": 31, "width_of_hyperbolic_range_eV": 0.0, "absorption_of_a_small_sphere_in_water_um2_per_um3": {"400 to 700 nm": 18, "700 to 1350 nm": 6.0}, "mean_interband_ε2_from_800_to_2500_nm": 27}, "structure": {"cell": {"a": 3.748, "c": 13.286}, "sites": [["Y", "1a", 0, 0, 0], ["Y", "2g", 0, 0, 0.356], ["Y", "2h", 0.5, 0.5, 0.1758], ["In", "1d", 0.5, 0.5, 0.5]], "relaxed_in": "r²SCAN", "starting_structure": "a calculated one from the Alexandria database"}, "ground_state": {"method": "r²SCAN", "program": "dft", "energy_above_hull_meV_per_atom": 55, "magnetic_order": "antiferromagnetic", "kind_of_order_is_decided_in_this_method": false}, "notes_on_the_results": {"notes": ["The free electrons' plasma energy is 2.94 eV (3.5 across c and 1.1 along c). The plasmon is given for light polarised across c, where the crystal conducts best. That polarisation's ε₁ first rises through zero at 0.82 eV, but with an ε₂ of 28 that is too damped to count as a plasmon. The lowest zero that is sharp, or has little loss, is the plasmon at 12.32 eV.", "Up to 8 eV, the mean ε₂ of the transitions between bands has a local peak of 3.7 at 7.4 eV. For light polarised across c, the ε₂ of the transitions between bands is already over 1 at 0.3 eV, the lowest energy that is looked at, so no onset is given. A clear window, in which it stays under 1 just above the plasmon, is looked for only where the plasmon lies under 5 eV.", "At 633 nm, by axis, ε is −2.2 + 13i across c and 5.0 + 17i along c. Depending on the polarisation, it reflects 50% across c and 47% along c, a contrast of 4 points by the unrounded values.", "The absorption of a small sphere of it in water has no strong, clear peak between 0.5 and 5 eV, but rises to 106 μm² per μm³ by 5 eV. The sphere's plasmon needs ε₁ near −3.5 and a small ε₂.", "From 1.19 eV to 2.28 eV, ε₁ is negative for one polarisation and positive for another, and that is the widest of several such stretches. But to count as hyperbolic it has to be larger in size than ε₂ in both, and no such range is 0.05 eV wide. Within that stretch it comes nearest at 1.84 eV, where ε is −3.2 + 15i across c and 3.8 + 16i along c.", "The remaining notes are on the crystal's structure and ground state.", "The magnetic order is undecided, since the lowest states are too close to rank with confidence."]}, "run_times": {"this_property": ["r²SCAN single point with independent-particle optics (6 atoms, 484 k-points, 242-point k-mesh for the optics, 112 bands, k·p interpolation between the k-points, spin-polarised): 4.0 min on 4 vCPUs (Intel Xeon)."]}}